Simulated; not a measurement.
{"formula": "Li2LaTcN4", "space_group": "Pmn2_1", "property": "Bader charges", "method": {"name": "r²SCAN, with Bader's analysis of the density", "program": "our DFT code", "known_error": "In our tests on over 100 crystals, our DFT code's and VASP's mean charges of an element differed by 0.01 e in the median, and by about 0.3 e at most, in perchlorates, where our DFT code's match a calculation with all the electrons."}, "notes": ["A Bader charge is not an oxidation state: in a salt it's usually smaller, and in an alloy it also counts how the atoms share the space.", "Our own script averages the atoms' charges, and gives any maximum of the density on a bond between two like atoms of a non-metal or metalloid to those atoms.", "The remaining notes are on the crystal's structure and ground state.", "The gap in r²SCAN is typically 20 to 30% too narrow, by our tests."], "structure": {"cell": {"a": 7.673, "b": 5.203, "c": 5.177}, "sites": [["Li", "4b", 0.2464, 0.2089, 0], ["La", "2a", 0, 0.2279, 0.4962], ["Tc", "2a", 0, 0.7, 0.0113], ["N", "2a", 0, 0.356, 0.9638], ["N", "2a", 0, 0.735, 0.3578], ["N", "4b", 0.1928, 0.8417, 0.8748]], "relaxed_in": "r²SCAN", "starting_structure": "a calculated one from the Alexandria database"}, "values": {"mean_charges_e": {"Li": 0.88, "La": 2.0, "Tc": 2.0, "N": -1.44}, "mean_basin_volumes_Å3": {"Li": 3.1, "La": 19.9, "Tc": 11.7, "N": 16.4}}, "ground_state": {"method": "r²SCAN", "program": "our DFT code", "energy_above_hull_meV_per_atom": 0, "magnetic_order": "none"}, "run_times": {"this_property": ["Our DFT code, r²SCAN single point with Bader charges (16 atoms, 200 k-points): 29 s on 4 vCPUs (Intel Xeon)."]}}